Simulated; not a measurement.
{"formula": "YSc7", "space_group": "Fm-3m", "property": "Bader charges", "method": {"name": "r²SCAN, with Bader's analysis of the density", "program": "our DFT code", "known_error": "In our tests on over 100 crystals, our DFT code's and VASP's mean charges of an element differed by 0.01 e in the median, and by about 0.3 e at most, in perchlorates, where our DFT code's match a calculation with all the electrons."}, "notes": ["A Bader charge is not an oxidation state: in a salt it's usually smaller, and in an alloy it also counts how the atoms share the space.", "Our own script averages the atoms' charges, and gives any maximum of the density on a bond between two like atoms of a non-metal or metalloid to those atoms.", "Electrons between the atoms, as in an electride, count as an atom's unless the density has a maximum there.", "The remaining notes are on the crystal's structure and ground state.", "r²SCAN can give a metal moments that are too large, or that the real one lacks, and can choose the wrong order."], "caution": "Some of these results are doubtful; see the notes after them.", "structure": {"cell": {"a": 9.443}, "sites": [["Y", "4a", 0, 0, 0], ["Sc", "4b", 0.5, 0.5, 0.5], ["Sc", "24d", 0, 0.25, 0.25]], "relaxed_in": "r²SCAN", "starting_structure": "a calculated one from the Alexandria database"}, "values": {"mean_charges_e": {"Y": null, "Sc": null}, "mean_basin_volumes_Å3": {"Y": 25.2, "Sc": 24.7}, "electrons_outside_the_atoms_per_formula_unit": null}, "ground_state": {"method": "r²SCAN", "program": "our DFT code", "energy_above_hull_meV_per_atom": 90, "magnetic_order": "antiferromagnetic"}, "notes_on_the_results": {"notes": ["The density has maxima away from the nuclei, whose 1.39 electrons per formula unit belong to no atom.", "Some are so faint that a small change of the density could remove them. Y has +0.46 e with them and about +0.25 without and Sc has +0.13 e with them and about −0.04 without, so these charges are not settled.", "The basins leave out 6% of the cell, where the density is under 0.001 electrons per bohr³ or belongs to no atom.", "The remaining notes are on the crystal's structure and ground state.", "Another structure of this formula, one from Alexandria in space group Immm, lies 38 meV per atom below the crystal.", "In its magnetic order, a distortion strains the crystal by up to 2.7% and shifts atoms by up to 0.04 Å, which is averaged out in the structure that is given."]}, "run_times": {"this_property": ["Our DFT code, r²SCAN single point with Bader charges (16 atoms, 216 k-points, spin-polarised): 2.6 min on 16 vCPUs (Intel Xeon)."]}}